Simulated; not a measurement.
{"formula": "RbK3Cl4", "space_group": "Pm-3m", "property": "refractive index and optical absorption", "method": {"name": "r²SCAN+rVV10 by independent particles, moved to HSE06's gap, without excitons, local fields, phonons or spin–orbit coupling", "program": "dft", "known_error": "In our tests on 54 crystals with direct gaps over 1.2 eV, it missed the refractive index measured below the gap by 3% on average, while Abbe numbers were about a quarter too high, and absorption near the edge was often only half the measured."}, "notes": ["The onsets rest on HSE06's gap, which is too narrow in such halides, and leave out excitons, which lower a real edge and so take back part of that error. In our tests on five, that gap lay from 1.5 eV under the measured edge of absorption to 0.3 above it.", "The remaining notes are on the crystal's structure and ground state.", "The gap of a halide in r²SCAN+rVV10 is typically 25 to 35% too narrow, by our tests."], "values": {"refractive_index_at_long_wavelengths": 1.54, "electronic_permittivity": 2.38, "refractive_index_at_589_nm": 1.56, "abbe_number": 51, "onset_of_direct_absorption_at_1_per_μm_eV": 6.49, "onset_above_band_gap_eV": 0.01, "onset_of_direct_absorption_at_10_per_μm_eV": 7.23, "direct_absorption_at_589_nm_per_μm": 0, "efficiency_of_an_ideal_solar_cell_0.5_μm_thick_by_direct_absorption_percent": 0.0}, "structure": {"cell": {"a": 6.326}, "sites": [["Rb", "1a", 0, 0, 0], ["K", "3c", 0, 0.5, 0.5], ["Cl", "1b", 0.5, 0.5, 0.5], ["Cl", "3d", 0.5, 0, 0]], "relaxed_in": "r²SCAN+rVV10", "starting_structure": "a calculated one from the Alexandria database"}, "ground_state": {"method": "r²SCAN+rVV10", "program": "dft", "energy_above_hull_meV_per_atom": 10, "magnetic_order": "none"}, "notes_on_the_results": {"notes": ["Every transition is moved up by 0.80 eV, which makes the least direct gap 6.47 eV, as in HSE06. That is also its band gap.", "The transition across r²SCAN+rVV10's least direct gap, at Γ, is allowed: its Kane energy 2|p|²/m is 5.33 eV, as a mean over polarisations. That is summed over the 3 transitions within about 0.03 eV of the lowest.", "Up to 13 eV, the mean ε₂, smoothed by 0.1 eV, has peaks of 4.1 at 9.3 eV and 4.6 at 11.7 eV."]}, "run_times": {"this_property": ["HSE06 single point with band energies (8 atoms, 3×3×3 k-mesh, bands at 3 k-points): 21 s on 16 vCPUs (Intel Xeon).", "r²SCAN+rVV10 single point with independent-particle optics (8 atoms, 5×5×5 k-mesh, 81 bands, k·p interpolation between the k-points): 25 s on 4 vCPUs (Intel Xeon).", "r²SCAN+rVV10 single point with independent-particle optics (8 atoms, 5×5×5 k-mesh, 1 k-point for the optics, 28 empty bands): 15 s on 4 vCPUs (Intel Xeon).", "Together these used 8.3 vCPU-minutes."]}}